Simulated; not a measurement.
{"property": "adsorption energy beyond DFT", "adsorbate": "pyridine", "adsorbate_name": "pyridine", "adsorbate_formula": "C5H5N", "surface": "bare anatase TiO₂(101)", "series": ["Adsorption of aromatic rings on bare anatase TiO₂(101), changing the ring", "Adsorption of pyridine on bare oxides, changing the oxide", "Adsorption of pyridine on bare TiO₂ and SrTiO₃, changing the form and face"], "definition": "The energy of the slab with one adsorbate, less those of the relaxed clean slab and the free adsorbate, so that a negative one means binding. It has no zero-point, thermal or spin–orbit term.", "slab": "The slab was cut from the bulk crystal, with 4 corrugated layers, of which the lowest is held. Its back is bare and relaxed. Its cell has 96 O and 48 Ti, and one adsorbate on one side, which is 0.86 per nm².", "structures": "A value beyond DFT is from single points on r²SCAN+rVV10's lattice and structures, and not at its own minimum. The structure with the adsorbate is the lowest found in which it stays whole, from poses that learned potentials proposed. Its N is bonded to 1 Ti of the surface.", "methods": {"RPA": "Exact exchange and the RPA's correlation on PBEsol's orbitals, with PAW, cutoffs of 570 eV for the orbitals and 200 eV for the response, and the DFT code's own corrections for that cutoff and for the mesh. It takes the whole slab, without spin, in a cell 28 Å high, with the Γ point, and the free adsorbate in a box. rSE adds renormalised single excitations.", "the functionals": "Plane-wave PAW DFT, with a dipole correction and Gaussian smearing of 0.01 eV, extrapolated to none. r²SCAN+rVV10 relaxed the slabs at a cutoff of 570 eV with the Γ point. rev-vdW-DF2, RPBE-D3, HSE06-D3 and ωB97M-V are self-consistent single points on those structures, at 510 eV (570 for ωB97M-V). D3 is the dftd3 library's, with zero damping for RPBE and Becke–Johnson damping for HSE06. The free adsorbate is in a box, at Γ, relaxed from a conformer that the learned potential OrbMol chose. The DFT code's cutoffs are the middle of a smooth edge, and its single points have its search for lower electronic states. The slab's runs have no spin, and that with the adsorbate was tested for a magnetic state."}, "known_errors": {"beyond DFT": "Against 13 measured energies of small molecules on bare TiO₂, RPA+rSE erred by 0.23 eV (29%) on average, nearly all by binding too strongly, which missed our marks; RPA erred by 0.06 eV (8%) on average, which met our marks; r²SCAN+rVV10 erred by 0.14 eV (18%) in the same cases. rSE can overshoot in bonds to a metal with an empty d shell. In 76 adsorptions on covalent faces, mostly weak ones (with a median of 0.4 eV), correcting a cluster to CCSD(T) moved RPA+rSE by 0.03 eV (6%) on average, and the RPA alone lay 0.09 eV (17%) from the result. In tests of convergence alone, a finer mesh or a higher response cutoff moved the RPA by 0.01 eV (1%) on average.", "the functionals": "Against 25 measured energies of small molecules on bare MgO, TiO₂ and ZnO, r²SCAN+rVV10 passed our check. It missed them by 0.12 eV on average (20% of their mean), always binding too strongly, and changes between like cases by 0.08 eV (23%). The other methods' errors in the energies were 9% in rev-vdW-DF2, 17% in RPBE-D3, 24% in HSE06-D3 and 19% in ωB97M-V. In 76 adsorptions of molecules on silicon and, less often, its oxide and nitride, mostly weak ones, the mean differences from our values corrected to CCSD(T) were 8% (0.05 eV) for r²SCAN+rVV10, 10% for rev-vdW-DF2, 12% for ωB97M-V, 15% for RPBE-D3 and 17% for HSE06-D3. In 70 random cases, two searches that were at least as thorough as this one differed by over 0.05 eV in five (by up to 1.2 eV, or about 50%), and in a sixth only one of them found a minimum with the molecule whole. So a lower structure is missed in a few per cent or more. In 25 cases, 1.3 to 2 times the area moved the energy by 0.02 eV on average (1%), and 0.19 at most. In 27 cases on nine crystalline faces, a slab half as thick again moved it by 0.01 eV on average (1%) and 0.08 at most, but on rutile TiO₂(110) the thickness moved it by up to 0.3 eV (12%)."}, "adsorption_energy_eV": {"RPA+rSE": -1.49, "RPA": -1.24, "r²SCAN+rVV10": -1.35, "rev-vdW-DF2": -1.19, "RPBE-D3": -1.14, "HSE06-D3": -1.43, "ωB97M-V": -1.38}, "agreement": "All the methods agree on the sign.", "parts_of_RPA+rSE_eV": {"without_correlation": -0.47, "RPA_correlation": -0.77, "single_excitations": -0.25}, "structure": {"about": "In Å, from the slab's nearest atom, with z along the outward normal.", "cell_ang": [[11.325, 0.0, 0.0], [0.0, 10.247, 0.0], [0.0, 0.0, 34.0]], "adsorbate": ["C 2.96 2.05 4.02", "C 2.08 1.28 3.28", "C 1.73 1.71 2.00", "N 2.22 2.84 1.47", "C 3.06 3.58 2.20", "C 3.46 3.22 3.47", "H 3.25 1.74 5.02", "H 1.66 0.36 3.66", "H 1.06 1.13 1.38", "H 3.43 4.49 1.73", "H 4.15 3.85 4.02"], "nearest_atoms_of_the_slab": ["O 0.00 0.00 0.00", "Ti 1.90 3.50 -0.68", "O 1.91 5.19 0.07", "O 3.84 3.04 -0.71", "O 5.67 5.11 0.03", "O 1.91 1.58 -1.37", "O 0.01 3.00 -0.59", "Ti 0.02 1.18 -1.43", "O 3.80 0.02 0.01", "Ti 5.71 3.52 -0.87", "Ti 3.80 1.20 -1.42", "Ti 0.03 -1.61 -0.87", "O 3.80 6.70 -1.38", "O 1.91 -2.09 -0.63", "Ti 1.91 6.28 -1.38"]}, "run_times": ["the RPA on PBEsol's orbitals, in the DFT code, 2 runs (144 to 155 atoms): 79 to 82 s each on one H200.", "the RPA on PBEsol's orbitals, for the free adsorbate, in the DFT code (11 atoms): 29 s on one H200."]}